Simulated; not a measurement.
{"formula": "CdFePa2O8", "space_group": "I-4", "property": "electric field gradients and quadrupole couplings", "method": {"name": "r²SCAN", "program": "dft", "known_error": "In our tests on 74 crystals, none a known magnet or with a U, 83 quadrupole couplings lay typically 10% from the measured ones, but small ones can be far off, and in four salts with nearly degenerate d orbitals Fe's Mössbauer splittings were mostly 1.6 to 3 times too large."}, "notes": ["The gradients are for atoms at rest. Vzz is the tensor's principal value of largest size. A coupling is the size of eQVzz/h, for the isotope's tabulated quadrupole moment Q (Stone, IAEA, INDC(NDS)-0833, 2021). A site's number counts its element's sites in the structure's order.", "Spin–orbit coupling is left out, which can move the gradients at and beside Pa. In our tests it moved some heavy elements' by next to nothing, and Bi's in Bi₂Se₃ by over half.", "The gradients are those of the magnetic state, whose order, uneven filling of the orbitals or slight distortion can give a site a gradient or an asymmetry that the structure's symmetry forbids. Where it makes a site's atoms differ, the largest is given. An NQR line leaves out the hyperfine field of that order, which would split it.", "The remaining notes are on the crystal's structure and ground state.", "Few compounds of Pa have been made, so a missing competing phase is likelier than usual.", "With spin–orbit coupling a gap in r²SCAN is usually too narrow, so it needn't be nearer the real one than the gap without.", "r²SCAN can choose the wrong magnetic order, or give one to a crystal that really has none."], "caution": "Some of these results are doubtful; see the notes after them.", "values": {"sites": {"Cd": {"Vzz_1e21_V_per_m2": 9.75, "asymmetry": 0.0}, "Fe": {"Vzz_1e21_V_per_m2": 1.03, "asymmetry": 0.01}, "Pa1": {"Vzz_1e21_V_per_m2": null}, "Pa2": {"Vzz_1e21_V_per_m2": null}, "O1": {"Vzz_1e21_V_per_m2": 6.19, "asymmetry": 0.24, "Vzz_axis": "at 12° to its shortest bond (to Fe)", "isotope": "17O", "quadrupole_coupling_size_MHz": 3.83, "highest_NQR_line_MHz": 1.14}, "O2": {"Vzz_1e21_V_per_m2": 3.4, "asymmetry": 0.68, "Vzz_axis": "towards a neighbouring Cd", "isotope": "17O", "quadrupole_coupling_size_MHz": 2.1, "highest_NQR_line_MHz": 0.587}}}, "structure": {"cell": {"a": 5.32, "c": 10.865}, "sites": [["Cd", "2a", 0, 0, 0], ["Fe", "2c", 0, 0.5, 0.25], ["Pa", "2b", 0, 0, 0.5], ["Pa", "2d", 0, 0.5, 0.75], ["O", "8g", 0.1778, 0.2547, 0.325], ["O", "8g", 0.1843, 0.31, 0.588]], "relaxed_in": "r²SCAN", "starting_structure": "a calculated one from the Alexandria database"}, "ground_state": {"method": "r²SCAN", "program": "dft", "energy_above_hull_meV_per_atom": 91, "magnetic_order": "antiferromagnetic"}, "notes_on_the_results": {"notes": ["In 10²¹ V/m², Vzz comes out as +25.1 (asymmetry 0.00) at Pa1 and −46.8 (asymmetry 0.00) at Pa2. That isn't given as a value, since the f shell may be partly filled, and this calculation can't be relied on for which of its orbitals are filled.", "By Löwdin's projections, O1's p orbital along the axis of Vzz holds 1.52 electrons, and the two across it 1.68 each on average; O2's p orbital along the axis of Vzz holds 1.61 electrons, and the two across it 1.63 each on average. These counts move charge from anions to cations, so they compare only between sites with like neighbours, and to about 0.03 electron. In our tests an imbalance of under 0.2 electron followed the gradient poorly.", "The remaining notes are on the crystal's structure and ground state.", "Without a U, the gap in r²SCAN of a compound with moments on an open d shell can be several times too narrow."]}, "run_times": {"this_property": ["r²SCAN single point with electric field gradients (24 atoms, 128 k-points, spin-polarised): 6.8 min on 16 vCPUs (Intel Xeon).", "r²SCAN single point (24 atoms, 128 k-points, spin-polarised): 4.0 min on 16 vCPUs (Intel Xeon).", "Together these used 2.9 vCPU-hours."]}}